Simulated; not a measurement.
{"formula": "Na5MnO4", "space_group": "Pmn2_1", "property": "relaxed structure and formation energy", "method": {"name": "r²SCAN+U (U = 1.7 eV on Mn)", "program": "dft", "known_error": "On oxides and halides with a U in our tests, it missed measured formation enthalpies by 0.03 eV per atom and volumes by 1% on average. Its competing phases and elements may have used any of our builds. Put on one zero, their energies agreed within 0.13 meV per atom in nine of ten, but about one magnetic run in fifty ended in another state."}, "notes": ["A learned potential took the relaxation's first steps, and DFT finished it. No distortion of lower symmetry was looked for, except any that an order of spins or orbitals brings, so the crystal may be unstable against one.", "The hull is built from a list of measured and predicted phases of these elements, in the same method. Most of those were relaxed by a learned potential and then loosely by DFT, which in a few left the potential's cell as it was.", "The energies of the metals with a U, and of O₂, F₂ and Cl₂, each have a shift that is fitted to measured formation enthalpies.", "A label such as Na1 counts that element's sites, in the structure's order.", "The formation energy is relative to bcc Na, Mn's fitted energy and O₂'s fitted energy.", "Our list of phases has no other structure of this formula, so none was compared.", "Its gap is called direct or indirect in the zone of the magnetic cell, which is twice as large as the crystal's primitive cell and folds its bands.", "In our tests on oxides, the gap in r²SCAN with a U missed measured ones by 0.5 eV on average, and was about as often too wide as too narrow.", "r²SCAN+U can choose the wrong magnetic order, or give one to a crystal that really has none."], "caution": "Some of these results are doubtful; see the notes after them.", "values": {"formation_energy_eV_per_atom": -1.652, "energy_above_hull_meV_per_atom": 21, "band_gap_eV": 1.88, "gap_is_direct": false, "least_direct_gap_eV": 1.89, "density_g_per_cm3": 2.91, "volume_Å3_per_atom": 13.37, "magnetic_order": "antiferromagnetic", "kind_of_order_is_decided_in_this_method": true, "net_moment_μB_per_formula_unit": 0.0, "dimensions_of_bonding": 3, "is_polar": true, "nearest_neighbours_Å": {"Mn–O": 1.9, "Na–O": 2.25}, "neighbours": {"Na1": "4 O (2 at 2.32, 1 at 2.36 and 1 at 2.48 Å) [NaO₄, with angles of 97, 104, 125 and 133°]", "Na2": "5 O at 2.29 to 2.72 Å [distorted NaO₅ square pyramid]", "Na3": "4 O at 2.25 to 2.44 Å [NaO₄, with angles of 77 to 131°]", "Mn": "4 O (3 at 1.90 and 1 at 1.92 Å) [MnO₄, with angles of 98, 101, 132 and 133°]", "O1": "1 Mn at 1.92 Å and 7 Na at 2.35 to 2.72 Å", "O2 and O3": "1 Mn at 1.90 Å and 5 Na at 2.25 to 2.44 Å"}, "shortest_distances_of_other_pairs_Å": {"Na–Na": 2.76, "Na–Mn": 2.91}, "lowest_mixture_of_other_formulas": [{"formula": "Na4Mn2O5", "space_group": "Fddd", "share_of_atoms": 0.55, "formation_energy_eV_per_atom": -1.892}, {"formula": "Na2O", "space_group": "Fm-3m", "share_of_atoms": 0.45, "formation_energy_eV_per_atom": -1.406, "structure_is_from": "the Materials Project"}], "energy_above_that_mixture_meV_per_atom": 21}, "structure": {"cell": {"a": 7.74, "b": 5.981, "c": 5.775}, "sites": [["Na", "2a", 0, 0.1779, 0], ["Na", "4b", 0.1781, 0.5715, 0.3024], ["Na", "4b", 0.1988, 0.1063, 0.4922], ["Mn", "2a", 0, 0.6728, 0.7441], ["O", "2a", 0, 0.3744, 0.6226], ["O", "2a", 0, 0.7865, 0.0504], ["O", "4b", 0.2253, 0.7567, 0.6446]], "relaxed_in": "r²SCAN+U (U = 1.7 eV on Mn)", "before_relaxation": {"source": "a calculated one from the Materials Project", "space_group": "Pmn2_1", "cell": {"a": 7.665, "b": 5.951, "c": 5.757}, "sites": [["Na", "2a", 0, 0.1807, 0], ["Na", "4b", 0.1788, 0.5717, 0.3065], ["Na", "4b", 0.1976, 0.1061, 0.4966], ["Mn", "2a", 0, 0.6755, 0.7476], ["O", "2a", 0, 0.3797, 0.6301], ["O", "2a", 0, 0.7831, 0.0496], ["O", "4b", 0.2253, 0.7581, 0.6488]]}}, "notes_on_the_results": {"notes": ["Through its 4 O, Na1 shares edges with 4 Na, and corners with 10 Na (Na–O–Na 88 to 148°) and 4 Mn. Through its 5 O, Na2 shares edges with 6 Na and 2 Mn, and corners with 12 Na (Na–O–Na 89 to 171°) and 1 Mn. Through its 4 O, Na3 shares edges with 3 Na and 1 Mn, and corners with 12 Na (Na–O–Na 82 to 171°) and 2 Mn. Through its 4 O, Mn shares edges with 6 Na, and corners with 10 Na.", "The relaxed crystal is itself among the listed phases, one from the Materials Project, and the Materials Project or the COD lists a sample in its space group.", "Occupations of the d shells' natural orbitals, out of 1 for each spin, with U = 1.7 eV on Mn: Mn, majority 1.00, 0.99 × 2, 0.98, 0.47 and minority 0.25, 0.14 × 2, 0.12, 0.09.", "The electrons with a U may settle in several states, and this is the lowest that a search found in this cell."]}, "run_times": {"relaxation_and_ground_state": ["r²SCAN+U single point, 9 runs (spin-polarised): from 15 s (20 atoms, 32 k-points, light settings) to 59 s (40 atoms, 16 k-points, light settings) on 4 vCPUs (AMD EPYC), summing to 4.0 min.", "r²SCAN+U single point, 7 runs (spin-polarised): from 10 s (40 atoms, 16 k-points, light settings) to 42 s (40 atoms, 80 k-points) on 16 vCPUs (AMD EPYC), summing to 2.4 min.", "r²SCAN+U search for the lowest filling of the orbitals, 2 runs (spin-polarised, light settings): 19 s (40 atoms, 6 k-points) and 43 s (20 atoms, 8 k-points) on 4 vCPUs (AMD EPYC).", "r²SCAN+U relaxation (20 atoms, 36 k-points, spin-polarised, 5 steps): 17 s on 16 vCPUs (AMD EPYC).", "r²SCAN+U single point with band energies, 3 runs (40 atoms, 80 k-points, spin-polarised): from 38 s (bands at 6 k-points) to 91 s (bands at 59 k-points) on 16 vCPUs (AMD EPYC), summing to 3.1 min.", "Together these used 1.9 vCPU-hours."]}}